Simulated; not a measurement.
{"formula": "CeCoIn5", "space_group": "P4/mmm", "property": "the elastic constants, and the bulk, shear and Young's moduli", "method": {"name": "small strains, starting from the crystal as relaxed in AM05", "program": "VASP 6.6.1", "run_in": "AM05", "as_run": ["VASP strained the relaxed crystal, in AM05."], "in_general": "The cell is strained slightly along each independent direction, its atoms are relaxed, and the elastic constants are read from the stresses, in the ground state's own method and magnetic order. The moduli are Hill's means for a dense polycrystal at 0 K. They say how a perfect crystal gives at first, and nothing of when it yields or breaks. Our DFT code, VASP or ABINIT gives the forces and stresses, and our own scripts fit the constants to them. Outside our DFT code they also relax the atoms, and they correct VASP's stress for its cutoff."}, "notes": ["VASP strained the relaxed crystal, in AM05."], "values": {"bulk_modulus_in_GPa": 79, "shear_modulus_in_GPa": 46, "Young's_modulus_in_GPa": 116}, "structure": {"cell": {"a": 4.551, "c": 7.414}, "sites": [["Ce", "1a", 0, 0, 0], ["Co", "1b", 0, 0, 0.5], ["In", "1c", 0.5, 0.5, 0], ["In", "4i", 0, 0.5, 0.3076]], "relaxed_in": "AM05", "starting_structure": "a measured one from the Crystallography Open Database"}, "notes_on_the_results": {"notes": ["Elastic constants in GPa (atoms relaxed under strains of about 2%, x along a and y in the plane of a and b): C₁₁ = 140, C₁₂ = 44.2, C₁₃ = 49.3, C₃₃ = 141, C₄₄ = 43.6, C₆₆ = 51.5.", "A polycrystal, by Hill's mean: bulk modulus 78.5 GPa, shear modulus 46.2 GPa, Young's modulus 116 GPa, Poisson's ratio 0.25."]}, "run_times": {"this_calculation": ["The learned potential PET-OMat, finite-difference Hessian to precondition DFT's relaxation, 4 runs (7 atoms): 12 to 13 s each on 4 vCPUs (AMD EPYC), summing to 49 s.", "VASP, AM05 relaxation in a fixed cell for the elastic constants, 4 runs (7 atoms, 2,025 k-points, 3 steps): 40 min to 1.9 h each on 16 vCPUs, summing to 4.3 h.", "Together these used 70 vCPU-hours."]}}